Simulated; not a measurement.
{"formula": "Au5In", "space_group": "R32", "property": "orbital make-up of the electronic states", "method": {"name": "r²SCAN, with Löwdin's projections of the states", "program": "our DFT code", "known_error": "In our tests on 61 crystals, our DFT code and VASP agreed within 0.05 eV on a centre and 1 point on a share nine times in ten, but another choice of orbitals often changes a share by 10 to 60% of itself, and typically moves a centre by 0.1 eV, or by 0.3 for an early metal's d and 0.7 for a metal's p."}, "notes": ["Our DFT code projects the states on free atoms' orbitals, made orthogonal by Löwdin's method, and our own script averages over energy, so counts and shares are approximate.", "A shell's centre is the mean energy of the middle 80% of its filled states, over all its element's atoms, and its marks are the means around their 10% and 90% points. Its count includes its share of the bonds, so a formally empty shell has one too.", "Energies are from the Fermi level, and states are counted down to −12 eV, or −17 for In 5s and In 5p. A shell may have gaps between its marks, so its centre is a mean and needn't be a level. Weight in a distant band can pull a mark far out, and the centre too.", "Densities of states are of both spins, and are converged to about 5%, except beside narrow peaks and in dips. Those at the Fermi level are averaged over about 0.1 eV, so beside a steep edge they take in its tail.", "These states are calculated without spin–orbit coupling, which would split Au 5d and In 5p."], "caution": "Some of these results are doubtful; see the notes after them.", "structure": {"cell": {"a": 5.071, "c": 14.601}, "sites": [["Au", "6c", 0, 0, 0.1682], ["Au", "9d", 0.6686, 0, 0], ["In", "3b", 0, 0, 0.5]], "relaxed_in": "r²SCAN", "starting_structure": "a calculated one, made by putting other elements into a structure from the Materials Project or the Crystallography Open Database and relaxing it with the learned potential PET-OMat"}, "values": {"filled_shells": {"Au 5d": {"electrons_per_atom": 9.7, "centre_eV": -4.53, "lower_mark_eV": -6.4, "upper_mark_eV": -2.7}, "In 5s": {"electrons_per_atom": 1.3, "centre_eV": -6.25, "lower_mark_eV": -9.2, "upper_mark_eV": -1.0}, "In 5p": {"electrons_per_atom": 2.5, "centre_eV": -4.25, "lower_mark_eV": -7.5, "upper_mark_eV": -0.6}}, "states_at_the_fermi_level_per_eV_per_atom": 0.29, "mean_states_per_eV_per_atom_in_ranges_from_the_fermi_level": {"−1.5 to 0 eV": 0.31, "−0.3 to 0 eV": 0.29, "0 to 0.3 eV": 0.29, "0 to 1.5 eV": 0.28}, "shares_at_the_fermi_level_percent": {"Au 5d": 24, "In 5p": 21, "In 5s": 8, "the rest": 47}, "states_at_the_fermi_level_per_eV_per_atom_of_its_element": {"Au 5d": 0.082, "In 5s": 0.15, "In 5p": 0.36}}, "ground_state": {"method": "r²SCAN", "program": "our DFT code", "energy_above_hull_meV_per_atom": 0, "magnetic_order": "none"}, "notes_on_the_results": {"notes": ["Within 1.5 eV of the Fermi level the density of states, per eV and atom and averaged over about 0.1 eV, is highest (0.33) at the lower end of that range. Within 1.5 eV of the Fermi level it is lowest (0.25) at +0.75 eV.", "The rest of the states lies in shells that aren't named, such as most elements' outer s, or in no orbital, as between the atoms. At the Fermi level it is so large that the named shells are a poor description. Most metals' empty p shells aren't projected on, so their neighbours' counts and shares take in part of that weight."]}, "run_times": {"this_property": ["Our DFT code, r²SCAN single point with density of states (6 atoms, 9×9×9 k-mesh, 16×16×16 k-mesh for the density of states): 23 s on 16 vCPUs (AMD EPYC)."]}}